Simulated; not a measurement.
{"formula": "K2BaZn2O4", "space_group": "C2/m", "property": "Bader charges", "method": {"name": "r²SCAN, with Bader's analysis of the density", "program": "our DFT code", "known_error": "In our tests on over 100 crystals, our DFT code's and VASP's mean charges of an element differed by 0.01 e in the median, and by about 0.3 e at most, in perchlorates, where our DFT code's match a calculation with all the electrons."}, "notes": ["A Bader charge is not an oxidation state: in a salt it's usually smaller, and in an alloy it also counts how the atoms share the space.", "Our own script averages the atoms' charges, and gives any maximum of the density on a bond between two like atoms of a non-metal or metalloid to those atoms.", "The remaining notes are on the crystal's structure and ground state.", "The gap of an oxide of Zn, Cd, In or tetravalent Sn in r²SCAN is often half the real one."], "values": {"mean_charges_e": {"K": 0.82, "Ba": 1.51, "Zn": 1.15, "O": -1.36}, "mean_basin_volumes_Å3": {"K": 21.3, "Ba": 23.6, "Zn": 13.7, "O": 17.1}}, "structure": {"cell": {"a": 12.324, "b": 3.692, "c": 9.246, "beta": 129.55}, "sites": [["K", "4i", 0.1621, 0, 0.763], ["Ba", "2a", 0, 0, 0], ["Zn", "4i", 0.3596, 0, 0.6243], ["O", "4i", 0.2313, 0, 0.3568], ["O", "4i", 0.4505, 0, 0.1586]], "relaxed_in": "r²SCAN", "starting_structure": "a calculated one from the Alexandria database"}, "ground_state": {"method": "r²SCAN", "program": "our DFT code", "energy_above_hull_meV_per_atom": 49, "magnetic_order": "none"}, "run_times": {"this_property": ["Our DFT code, r²SCAN single point with Bader charges (9 atoms, 240 k-points): 31 s on 4 vCPUs (Intel Xeon)."]}}